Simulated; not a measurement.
{"formula": "YSc4Cu5", "space_group": "P4/mmm", "property": "electric field gradients and quadrupole couplings", "method": {"name": "r²SCAN", "program": "dft", "known_error": "In our tests on 74 crystals, 83 quadrupole couplings of various elements lay typically 10% from the measured ones, and within 25% four times in five, though small ones can be far off."}, "notes": ["The gradients are for atoms at rest. Vzz is the tensor's principal value of largest size. A coupling is the size of eQVzz/h, for the isotope's tabulated quadrupole moment Q (Stone, IAEA, INDC(NDS)-0833, 2021). A site's number counts its element's sites in the structure's order."], "caution": "Some of these results are doubtful; see the notes after them.", "structure": {"cell": {"a": 3.283, "c": 16.383}, "sites": [["Y", "1a", 0, 0, 0], ["Sc", "2g", 0, 0, 0.2078], ["Sc", "2g", 0, 0, 0.4027], ["Cu", "1d", 0.5, 0.5, 0.5], ["Cu", "2h", 0.5, 0.5, 0.1165], ["Cu", "2h", 0.5, 0.5, 0.3039]], "relaxed_in": "r²SCAN", "starting_structure": "a calculated one from the Alexandria database"}, "values": {"sites": {"Y": {"Vzz_1e21_V_per_m2": -5.41, "asymmetry": 0.0}, "Sc1": {"Vzz_1e21_V_per_m2": 0.88, "asymmetry": 0.0, "isotope": "45Sc", "quadrupole_coupling_size_MHz": 4.68, "highest_NQR_line_MHz": 1.0}, "Sc2": {"Vzz_1e21_V_per_m2": 0.29, "asymmetry": 0.0, "isotope": "45Sc", "quadrupole_coupling_size_MHz": 1.57, "highest_NQR_line_MHz": 0.336}, "Cu1": {"Vzz_1e21_V_per_m2": 0.22, "asymmetry": 0.0, "Vzz_axis": "along c", "isotope": "63Cu", "quadrupole_coupling_size_MHz": 1.17, "highest_NQR_line_MHz": 0.583}, "Cu2": {"Vzz_1e21_V_per_m2": -0.55, "asymmetry": 0.0, "Vzz_axis": "along c (towards a neighbouring Cu)", "isotope": "63Cu", "quadrupole_coupling_size_MHz": 2.92, "highest_NQR_line_MHz": 1.46}, "Cu3": {"Vzz_1e21_V_per_m2": -0.57, "asymmetry": 0.0, "Vzz_axis": "along c (towards a neighbouring Cu)", "isotope": "63Cu", "quadrupole_coupling_size_MHz": 3.05, "highest_NQR_line_MHz": 1.53}}}, "ground_state": {"method": "r²SCAN", "program": "dft", "energy_above_hull_meV_per_atom": 12, "magnetic_order": "none"}, "notes_on_the_results": {"notes": ["At Cu1, a coarser mesh of k-points changes the gradient by 24%.", "At Cu2, a coarser mesh of k-points changes the gradient by 6%.", "At Cu3, a coarser mesh of k-points changes the gradient by 8%.", "By Löwdin's projections, Cu1's d orbitals hold 9.69 electrons, and dxy + dx²−y² − (dxz + dyz)/2 − dz² is 0.00, with z along the axis of Vzz; Cu2's d orbitals hold 9.69 electrons, and dxy + dx²−y² − (dxz + dyz)/2 − dz² is 0.00, with z along the axis of Vzz; Cu3's d orbitals hold 9.69 electrons, and dxy + dx²−y² − (dxz + dyz)/2 − dz² is 0.00, with z along the axis of Vzz. These counts move charge from anions to cations, so they compare only between sites with like neighbours, and to about 0.03 electron. A positive imbalance makes Vzz more positive, but uneven p orbitals, which aren't counted, often outweigh it.", "At Y, Sc1 and Sc2, a coarser mesh of k-points may change the gradient by up to a quarter, or by 0.04 × 10²¹ V/m² where it is small."]}, "run_times": {"this_property": ["r²SCAN single point with electric field gradients, 2 runs (10 atoms): 12 s (1,176 k-points) and 20 s (2,352 k-points) on 16 vCPUs (AMD EPYC).", "r²SCAN single point (10 atoms, 484 k-points): 31 s on 4 vCPUs (AMD EPYC).", "Together these used 11 vCPU-minutes."]}}